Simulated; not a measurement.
{"formula": "Tl2CeCu2Se4", "space_group": "C2/m", "property": "Bader charges", "method": {"name": "r²SCAN+rVV10, with Bader's analysis of the density", "program": "our DFT code", "known_error": "In our tests on over 100 crystals, our DFT code's and VASP's mean charges of an element differed by 0.01 e in the median, and by about 0.3 e at most, in perchlorates, where our DFT code's match a calculation with all the electrons."}, "notes": ["Sites are numbered by element in the order of the structure's list, and are given only where an element's atoms differ by 0.05 e or more.", "A Bader charge is not an oxidation state: in a salt it's usually smaller, and in an alloy it also counts how the atoms share the space.", "Our own script averages the atoms' charges, and gives any maximum of the density on a bond between two like atoms of a non-metal or metalloid to those atoms.", "The values leave out spin–orbit coupling.", "The remaining notes are on the crystal's structure and ground state.", "r²SCAN leaves the 4f electron of trivalent Ce at the Fermi level, which can make an insulator a metal. A partly filled 4f shell has several states in r²SCAN, and a calculation can end in one that is up to 0.1 eV per atom above the lowest.", "r²SCAN+rVV10 puts Cu's and Ag's filled d levels too high, so such a compound's gap is typically 0.6 to 1.1 eV too narrow, and can close.", "With spin–orbit coupling a gap in r²SCAN+rVV10 is usually too narrow, so it needn't be nearer the real one than the gap without."], "caution": "The crystal's structure or ground state is in some doubt; see the notes after the results.", "values": {"mean_charges_e": {"Tl": 0.57, "Ce": 1.79, "Cu": 0.37, "Se": -0.92}, "charges_of_unlike_sites_e": {"Se1": -0.87, "Se2": -0.96}, "mean_basin_volumes_Å3": {"Tl": 29.9, "Ce": 19.1, "Cu": 13.8, "Se": 29.0}}, "structure": {"cell": {"a": 14.756, "b": 4.064, "c": 7.856, "beta": 109.3}, "sites": [["Tl", "4i", 0.1383, 0, 0.5672], ["Ce", "2a", 0, 0, 0], ["Cu", "4i", 0.3168, 0, 0.0096], ["Se", "4i", 0.2022, 0, 0.1808], ["Se", "4i", 0.4756, 0, 0.238]], "relaxed_in": "r²SCAN+rVV10", "starting_structure": "a calculated one from the Alexandria database"}, "ground_state": {"method": "r²SCAN+rVV10", "program": "our DFT code", "energy_above_hull_meV_per_atom": 0, "magnetic_order": "none"}, "notes_on_the_results": {"notes": ["The remaining notes are on the crystal's structure and ground state.", "Its Ce comes out tetravalent, with no moment, which is doubtful in a compound without N, O, F or Cl: in our tests Ce was trivalent in all 30 such compounds that had a gap and a measured structure, though most of their formulas ask for that. So the real crystal, if it exists, may have moments on Ce, and then a narrower gap or none, whatever the method's usual error."]}, "run_times": {"this_property": ["Our DFT code, r²SCAN+rVV10 single point with Bader charges (9 atoms, 200 k-points): 32 s on 16 vCPUs (Intel Xeon)."]}}